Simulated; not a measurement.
{"material": "Pm-3m YPt₃(100) on Fm-3m LaSb(100)", "family": "joints between two conductors", "design": {"substrate": "LaSb", "film": "YPt3", "fit": 1}, "method": "One abrupt interface between two stoichiometric slabs in vacuum, at 0 K, with the film strained to the substrate. Indices are on the axes of each space group's standard setting. Each crystal was relaxed beforehand in r²SCAN+rVV10 in VASP. The learned potential PET-MAD ranked its faces and endings, and with D3 chose the arrangement, and but for magnetic metals and some other magnets set the film's thinning and inner displacements and each slab's far face, which DFT holds as they are. r²SCAN+rVV10 in our DFT code (PAW, 480 eV, dipole correction) relaxed up to 6 Å on each side of the interface, and the same atoms of each slab alone, for up to three pairs of endings. The values are those of the pair with the highest work of separation less the cost of its two cuts, which is the potential's less what the bare slabs gain in DFT. That pair's bare film is then compared, by its shape, with a table, made once beforehand, of the substrates that this library's calculations relaxed for the same cut of its face. Here the most like of them lies clearly above the lowest in a cell that tiles this one, of those with no more paired anions. So the film is also started from that lowest slab, strained to fit, and relaxed and run in the same way as the search's. It ends 0.19 J/m² lower, so the work of separation, the film's bare levels and the contact potential are that film's.", "check_against_measurements": {"summary": "The works were compared with published values for 30 pairs. The 6 pairs of solid elements, whose values rest on estimated surface energies, were 0.27 J/m² off (root mean square), but the 24 of a metal on a carbide, nitride or boride, mostly measured as liquid drops and then raised by 28% (the median by which the solid metals' calculated surface energies exceed their liquids' measured surface tensions), were 1.3 J/m² too high on average, and their differences hardly beat predicting none (1.15 against 1.26 J/m²). The work functions of 41 faces, nearly all of elements, were 0.31 eV off, and 0.11 eV too low on average. Works between other compounds, and the distance, are unchecked. About a fifth of the library was added after this comparison: most of its magnets, ordered alloys and semimetals, every crystal of over 24 atoms, and those with Pr, Nd or a noble gas.", "properties": {"work of separation": {"bar": "missed, with an error in a change of 1.18 J/m², against a bar of 0.45 and 1.44 for predicting no change", "least_change_taken_as_resolved": "1.45 J/m²"}, "contact potential": {"bar": "missed, with an error in a change of 0.41 eV, against a bar of 0.30 and 0.82 for predicting no change", "least_change_taken_as_resolved": "0.45 eV"}}}, "warnings": ["Nothing tests how far the two crystals would react in time, or whether this interface could be grown. Other faces, endings or oxygen contents can give very different values."], "caution": "Some of these results are doubtful; see the notes after them.", "substrate": {"formula": "LaSb", "space_group": "Fm-3m", "lattice_lengths_A": [6.539, 6.539, 6.539], "face": "(100)", "cells_in_the_ending": 1, "outer_planes_before_relaxing": "LaSb, LaSb at 3.3 Å", "on_the_relaxed_bare_face": "each element's outermost atom lies at a depth of 0.0 Å for Sb and 0.1 Å for La", "bare_work_function_eV": 3.89}, "film": {"formula": "YPt3", "space_group": "Pm-3m", "lattice_lengths_A": [4.088, 4.088, 4.088], "face": "(100)", "cells_in_the_ending": 1, "outer_planes_before_relaxing": "Pt₂, YPt at 2.0 Å", "on_the_relaxed_bare_face": "each element's outermost atom lies at a depth of 0.0 Å for Pt and 2.0 Å for Y", "note": "The lattice lengths are the unstrained crystal's, and the bare levels the strained film's.", "bare_work_function_eV": 5.15}, "fit": "5 cells of YPt₃(100) on 4 of LaSb(100), with [02-1] along [011], in 85.5 Å² and 92 atoms; the film is strained by +1.1% and +1.1% in the plane and −1.1% along its normal", "values": {"work_of_separation_J_per_m2": 2.44, "shortest_distance_across_A": 2.64, "contact_potential_eV": 1.26}, "standard_errors": {"contact_potential_eV": 0.1}, "definitions": {"work_of_separation_J_per_m2": "The energy to part the interface into two relaxed slabs, with the film still strained.", "shortest_distance_across_A": "The shortest distance between an atom of the substrate and one of the film.", "contact_potential_eV": "The film's work function less the substrate's, on the bare faces that join.", "standard_errors": "Rough allowances for tied endings, a field in a slab, charge in r²SCAN's bands or a semimetal's gap on the k-mesh. They aren't statistical, and leave out the method's own error."}, "search": ["the learned potential PET-MAD, with D3's dispersion, relaxed 32 placings of 2 pairs of endings, and has a work of separation of 2.79 J/m² for this one, against its own bare slabs", "LaSb ends, before relaxing and in one cell of its face, in LaSb, LaSb at 3.3 Å", "YPt₃ ends, before relaxing and in one cell of its face, in Pt₂, YPt at 2.0 Å"], "other_endings": ["with YPt₃ ending in YPt, Pt₂ at 2.0 Å, the search's own cells rank 0.92 J/m² behind in the same DFT, and that pair was taken no further"], "bonding": "shortest distance across 2.64 Å (Pt–La, the film's atom first); contacts within 1.17 times their covalent radii and 0.7 Å of both atoms' shortest: Pt–La 11.7 per nm² at 2.64–3.11 Å, Pt–Sb 9.4 per nm² at 2.69–2.73 Å", "structure": {"cell_A": [[9.247, 0.0, 0.0], [0.0, 9.247, 0.0], [0.0, 0.0, 35.84]], "symbols": "La Sb La Sb La Sb La Sb La Sb La Sb La Sb La Sb La Sb La Sb La Sb La Sb La Sb La Sb La Sb La Sb Y Pt Pt Pt Y Pt Pt Pt Y Pt Pt Pt Y Pt Pt Pt Y Pt Pt Pt Y Pt Pt Pt Y Pt Pt Pt Y Pt Pt Pt Y Pt Pt Pt Y Pt Pt Pt Y Pt Pt Pt Y Pt Pt Pt Y Pt Pt Pt Y Pt Pt Pt Y Pt Pt Pt", "substrate_atoms": 32, "positions_from_the_learned_potential_A": [[2.31, 2.33, 6.88], [9.24, 0.01, 6.72], [0.0, 0.01, 10.01], [2.31, 2.32, 10.04], [2.33, 2.32, 13.29], [0.01, 0.0, 13.24], [0.01, 9.23, 16.51], [2.34, 2.29, 16.56], [2.31, 6.95, 6.88], [9.24, 4.64, 6.72], [0.0, 4.64, 10.01], [2.31, 6.95, 10.04], [2.33, 6.94, 13.29], [0.01, 4.63, 13.23], [0.01, 4.61, 16.45], [2.32, 6.9, 16.57], [6.94, 2.33, 6.88], [4.62, 0.01, 6.72], [4.63, 0.01, 10.01], [6.93, 2.32, 10.04], [6.94, 2.32, 13.29], [4.63, 0.0, 13.23], [4.63, 9.23, 16.45], [6.95, 2.32, 16.57], [6.94, 6.95, 6.88], [4.62, 4.64, 6.72], [4.63, 4.64, 10.01], [6.93, 6.95, 10.04], [6.94, 6.94, 13.29], [4.63, 4.63, 13.29], [4.63, 4.61, 16.63], [6.92, 6.93, 16.57], [4.64, 4.6, 29.12], [3.71, 1.83, 28.83], [5.57, 2.76, 26.98], [2.79, 3.68, 26.98], [4.64, 4.6, 24.94], [3.72, 1.83, 24.92], [5.57, 2.77, 22.92], [2.81, 3.67, 22.92], [4.64, 4.61, 20.83], [3.74, 1.86, 20.92], [5.47, 2.65, 18.8], [2.69, 3.77, 18.81], [6.49, 0.91, 29.12], [5.56, 7.38, 28.83], [7.42, 8.31, 26.98], [4.64, 9.23, 26.98], [6.49, 0.9, 24.94], [5.57, 7.38, 24.92], [7.41, 8.31, 22.92], [4.64, 9.23, 22.92], [6.54, 0.93, 20.91], [5.53, 7.35, 20.92], [7.48, 8.31, 18.8], [4.64, 9.23, 19.09], [0.94, 2.76, 29.12], [0.02, 9.23, 28.83], [1.87, 0.91, 26.98], [8.34, 1.83, 26.98], [0.94, 2.75, 24.94], [0.02, 9.23, 24.92], [1.87, 0.9, 22.92], [8.35, 1.84, 22.92], [0.96, 2.7, 20.91], [0.02, 9.23, 20.87], [1.81, 0.91, 18.81], [8.34, 1.77, 18.8], [2.79, 8.3, 29.12], [1.87, 5.53, 28.83], [3.72, 6.46, 26.98], [0.94, 7.38, 26.98], [2.79, 8.3, 24.94], [1.87, 5.53, 24.92], [3.7, 6.44, 22.92], [0.93, 7.37, 22.92], [2.74, 8.28, 20.91], [1.9, 5.5, 20.92], [3.8, 6.56, 18.81], [0.94, 7.45, 18.81], [8.34, 6.45, 29.12], [7.41, 3.68, 28.83], [0.02, 4.61, 26.98], [6.49, 5.53, 26.98], [8.34, 6.45, 24.94], [7.41, 3.68, 24.92], [0.02, 4.61, 22.91], [6.47, 5.54, 22.92], [8.31, 6.51, 20.91], [7.38, 3.71, 20.92], [0.02, 4.61, 19.09], [6.59, 5.44, 18.81]], "relaxed_positions_A": [[2.31, 2.33, 6.88], [9.24, 0.01, 6.72], [0.0, 0.01, 10.01], [2.31, 2.32, 10.04], [2.32, 2.32, 13.3], [0.0, 0.0, 13.24], [0.01, 9.24, 16.49], [2.33, 2.28, 16.59], [2.31, 6.95, 6.88], [9.24, 4.64, 6.72], [0.0, 4.64, 10.01], [2.31, 6.95, 10.04], [2.32, 6.93, 13.3], [0.0, 4.63, 13.24], [0.01, 4.62, 16.46], [2.31, 6.91, 16.59], [6.94, 2.33, 6.88], [4.62, 0.01, 6.72], [4.63, 0.01, 10.01], [6.93, 2.32, 10.04], [6.94, 2.32, 13.3], [4.63, 0.0, 13.24], [4.63, 9.24, 16.46], [6.97, 2.32, 16.59], [6.94, 6.95, 6.88], [4.62, 4.64, 6.72], [4.63, 4.64, 10.01], [6.93, 6.95, 10.04], [6.93, 6.94, 13.3], [4.63, 4.63, 13.31], [4.63, 4.61, 16.67], [6.93, 6.95, 16.59], [4.64, 4.61, 29.12], [3.71, 1.84, 28.83], [5.57, 2.76, 26.98], [2.79, 3.68, 26.98], [4.64, 4.61, 24.94], [3.71, 1.83, 24.92], [5.57, 2.77, 22.93], [2.8, 3.67, 22.93], [4.64, 4.61, 20.86], [3.74, 1.86, 20.94], [5.5, 2.65, 18.86], [2.68, 3.74, 18.87], [6.49, 0.91, 29.12], [5.56, 7.38, 28.83], [7.41, 8.31, 26.98], [4.64, 9.23, 26.98], [6.49, 0.91, 24.94], [5.56, 7.38, 24.92], [7.41, 8.31, 22.93], [4.64, 9.23, 22.92], [6.54, 0.92, 20.94], [5.54, 7.35, 20.94], [7.48, 8.31, 18.85], [4.64, 9.23, 19.11], [0.94, 2.76, 29.12], [0.01, 9.23, 28.83], [1.87, 0.91, 26.98], [8.34, 1.83, 26.98], [0.94, 2.76, 24.94], [0.02, 9.23, 24.92], [1.87, 0.9, 22.93], [8.34, 1.84, 22.93], [0.96, 2.71, 20.94], [0.02, 9.23, 20.91], [1.8, 0.91, 18.85], [8.34, 1.77, 18.85], [2.79, 8.31, 29.12], [1.86, 5.53, 28.83], [3.72, 6.46, 26.98], [0.94, 7.38, 26.98], [2.79, 8.31, 24.94], [1.87, 5.53, 24.92], [3.71, 6.44, 22.93], [0.93, 7.37, 22.93], [2.74, 8.29, 20.94], [1.9, 5.51, 20.94], [3.77, 6.57, 18.87], [0.94, 7.45, 18.85], [8.34, 6.46, 29.12], [7.41, 3.69, 28.83], [0.02, 4.61, 26.98], [6.49, 5.53, 26.98], [8.34, 6.46, 24.94], [7.41, 3.68, 24.92], [0.02, 4.61, 22.92], [6.48, 5.54, 22.93], [8.32, 6.51, 20.94], [7.38, 3.71, 20.94], [0.02, 4.6, 19.11], [6.6, 5.47, 18.86]], "largest_force_eV_per_A": 0.009}, "notes_on_the_results": {"warnings": ["LaSb has few states at its Fermi level, which its faces, strain or doping can therefore move, and it's calculated without spin–orbit coupling. On this k-mesh its slab shows a gap of 0.19 eV, within which that level is unsure, and the standard errors allow half of it.", "Alone, the slab of YPt₃ has rearranged, moving an atom of Pt by 2.7 Å. Its bare levels are that slab's, and the work is measured against it.", "The joined cell is the search's own, and wasn't started again from the lower bare film, so it may not be the lowest. A lower one would have a higher work, and could have another line-up and dipole.", "The comparison with measurements had each search's own bare slabs and joined cell, so it doesn't test a work that is found this way."]}, "run_times": ["structure search with the learned potential PET-MAD and D3 (92 atoms): 123 s on 16 vCPUs (Intel Xeon).", "r²SCAN+rVV10 relaxation of a slab in our DFT code, 5 runs (32 to 92 atoms): 50 to 478 s each on 16 vCPUs (AMD EPYC, Intel Xeon).", "r²SCAN+rVV10 single point of a slab in our DFT code, 2 runs (92 atoms): 236 to 383 s each on 60 vCPUs (Intel Xeon).", "r²SCAN+rVV10 single point of a slab in our DFT code, 3 runs (32 to 60 atoms): 84 to 231 s each on 16 vCPUs (AMD EPYC).", "r²SCAN+rVV10 relaxation of the film that starts from the table's slab in our DFT code (60 atoms): 82 s on 16 vCPUs (Intel Xeon).", "r²SCAN+rVV10 single point of the film that starts from the table's slab in our DFT code (60 atoms): 460 s on 16 vCPUs (Intel Xeon)."]}